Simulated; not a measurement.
{"series": "Ru adatoms at steps of Cu", "what_changes": "the step", "about": "These values are gathered from the members' own records, and the series may have further members that aren't given here. A pair of members is compared in the methods that have both. The methods disagree on it if two put it in opposite orders, each by more than any stated margin, and it's otherwise too close to tell if one is within that margin. Signs are counted likewise. A percentage is null where the mean size is within the margin. Agreement between methods doesn't show that they're right.", "quantities": [{"quantity": "barrier for hopping along the step's foot, in eV", "methods_and_checks": ["Plane-wave PAW in the DFT code. Sites and paths were searched on a learned potential that was corrected to each member's first method, and were converged in every semilocal one, while any hybrid's values are single points. The steps lie only four to six rows apart, and wider terraces weren't tried. That, the slab's thinness and its k-mesh can each move a small value by a large part of itself. A barrier for hopping is the highest saddle on the lowest route that was found from the adatom's lowest site to a copy of it, less that site's energy. Against 5 measured barriers along steps, r²SCAN+rVV10's median error is 35% (0.27 eV), and against 10 measured Ehrlich–Schwoebel barriers it is 0.15 eV (120% of their mean size), with 0.68 eV the worst. PBEsol's are 39% and 136%, and RPBE's 30% and 98%. Always guessing the median measured value would err by 18% and 0.05 eV (44%), so both miss our marks. It was noticed afterwards that one measured descent probably counts from a trap at the step's brink. Counted so, r²SCAN+rVV10's median error falls to 0.10 eV (85%), which still misses. Real steps have kinks, at which descent can be easier."], "members": [{"member": "a B step (with a triangular microfacet) of Cu(111)", "note": "Its own record lists a doubt, and the adatom is only metastable on the surface.", "r²SCAN+rVV10": 0.481, "PBEsol": 0.455, "RPBE": 0.412}, {"member": "a close-packed step of Cu(100)", "note": "Its own record lists a doubt, and the adatom is only metastable on the surface.", "r²SCAN+rVV10": 0.415, "PBEsol": 0.48, "RPBE": 0.396}, {"member": "an A step (with a square microfacet) of Cu(111)", "note": "Its own record lists a doubt, and the adatom is only metastable on the surface.", "r²SCAN+rVV10": 0.369, "PBEsol": 0.472, "RPBE": 0.398}], "agreement": {"margin": 0.02, "all methods": {"on_each_member's_sign": {"agree": 3, "disagree": 0}, "on_each_pair's_order": {"agree": 0, "disagree": 1, "too_close_to_tell": 2}}, "PBEsol against r²SCAN+rVV10": {"on_each_member's_sign": {"agree": 3, "disagree": 0}, "on_each_pair's_order": {"agree": 0, "disagree": 1, "too_close_to_tell": 2}, "mean_difference": 0.0473, "mean_absolute_difference_as_percent_of_the_mean_size": 15.3, "mean_absolute_difference_in_changes_between_members_as_percent_of_their_mean_size": 115.2}, "RPBE against r²SCAN+rVV10": {"on_each_member's_sign": {"agree": 3, "disagree": 0}, "on_each_pair's_order": {"agree": 0, "disagree": 0, "too_close_to_tell": 3}, "mean_difference": -0.0197, "mean_absolute_difference_as_percent_of_the_mean_size": 9.2, "mean_absolute_difference_in_changes_between_members_as_percent_of_their_mean_size": 87.5}}}, {"quantity": "Ehrlich–Schwoebel barrier, by a hop, in eV", "methods_and_checks": ["Plane-wave PAW in the DFT code. Sites and paths were searched on a learned potential that was corrected to each member's first method, and were converged in every semilocal one, while any hybrid's values are single points. The steps lie only four to six rows apart, and wider terraces weren't tried. That, the slab's thinness and its k-mesh can each move a small value by a large part of itself. An Ehrlich–Schwoebel barrier is the descent's saddle less that of the terrace's hop. Against 5 measured barriers along steps, r²SCAN+rVV10's median error is 35% (0.27 eV), and against 10 measured Ehrlich–Schwoebel barriers it is 0.15 eV (120% of their mean size), with 0.68 eV the worst. PBEsol's are 39% and 136%, and RPBE's 30% and 98%. Always guessing the median measured value would err by 18% and 0.05 eV (44%), so both miss our marks. It was noticed afterwards that one measured descent probably counts from a trap at the step's brink. Counted so, r²SCAN+rVV10's median error falls to 0.10 eV (85%), which still misses. Real steps have kinks, at which descent can be easier."], "members": [{"member": "a B step (with a triangular microfacet) of Cu(111)", "note": "Its own record lists a doubt, and the adatom is only metastable on the surface.", "r²SCAN+rVV10": 0.775, "PBEsol": 0.867, "RPBE": 0.664}, {"member": "a close-packed step of Cu(100)", "note": "Its own record lists a doubt, and the adatom is only metastable on the surface.", "r²SCAN+rVV10": 0.623, "PBEsol": 0.688, "RPBE": 0.485}, {"member": "an A step (with a square microfacet) of Cu(111)", "note": "Its own record lists a doubt, and the adatom is only metastable on the surface.", "r²SCAN+rVV10": 0.84, "PBEsol": 0.913, "RPBE": 0.704}], "agreement": {"margin": 0.02, "all methods": {"on_each_member's_sign": {"agree": 3, "disagree": 0}, "on_each_pair's_order": {"agree": 3, "disagree": 0}}, "PBEsol against r²SCAN+rVV10": {"on_each_member's_sign": {"agree": 3, "disagree": 0}, "on_each_pair's_order": {"agree": 3, "disagree": 0}, "mean_difference": 0.0767, "mean_absolute_difference_as_percent_of_the_mean_size": 10.3, "mean_absolute_difference_in_changes_between_members_as_percent_of_their_mean_size": 12.4}, "RPBE against r²SCAN+rVV10": {"on_each_member's_sign": {"agree": 3, "disagree": 0}, "on_each_pair's_order": {"agree": 3, "disagree": 0}, "mean_difference": -0.128, "mean_absolute_difference_as_percent_of_the_mean_size": 17.2, "mean_absolute_difference_in_changes_between_members_as_percent_of_their_mean_size": 12.4}}}, {"quantity": "Ehrlich–Schwoebel barrier, by exchange, in eV", "methods_and_checks": ["Plane-wave PAW in the DFT code. Sites and paths were searched on a learned potential that was corrected to each member's first method, and were converged in every semilocal one, while any hybrid's values are single points. The steps lie only four to six rows apart, and wider terraces weren't tried. That, the slab's thinness and its k-mesh can each move a small value by a large part of itself. An Ehrlich–Schwoebel barrier is the descent's saddle less that of the terrace's hop. Against 5 measured barriers along steps, r²SCAN+rVV10's median error is 35% (0.27 eV), and against 10 measured Ehrlich–Schwoebel barriers it is 0.15 eV (120% of their mean size), with 0.68 eV the worst. PBEsol's are 39% and 136%, and RPBE's 30% and 98%. Always guessing the median measured value would err by 18% and 0.05 eV (44%), so both miss our marks. It was noticed afterwards that one measured descent probably counts from a trap at the step's brink. Counted so, r²SCAN+rVV10's median error falls to 0.10 eV (85%), which still misses. Real steps have kinks, at which descent can be easier."], "members": [{"member": "a B step (with a triangular microfacet) of Cu(111)", "note": "Its own record lists a doubt, and the adatom is only metastable on the surface.", "r²SCAN+rVV10": 0.0, "PBEsol": -0.026, "RPBE": -0.084}, {"member": "a close-packed step of Cu(100)", "note": "Its own record lists a doubt, and the adatom is only metastable on the surface.", "r²SCAN+rVV10": -0.227, "PBEsol": -0.499, "RPBE": -0.394}, {"member": "an A step (with a square microfacet) of Cu(111)", "note": "Its own record lists a doubt, and the adatom is only metastable on the surface.", "r²SCAN+rVV10": 0.121, "PBEsol": -0.079, "RPBE": -0.024}], "agreement": {"margin": 0.02, "all methods": {"on_each_member's_sign": {"agree": 1, "disagree": 1, "too_close_to_tell": 1}, "on_each_pair's_order": {"agree": 2, "disagree": 1}}, "PBEsol against r²SCAN+rVV10": {"on_each_member's_sign": {"agree": 1, "disagree": 1, "too_close_to_tell": 1}, "on_each_pair's_order": {"agree": 2, "disagree": 1}, "mean_difference": -0.166, "mean_absolute_difference_as_percent_of_the_mean_size": 143.1, "mean_absolute_difference_in_changes_between_members_as_percent_of_their_mean_size": 70.7}, "RPBE against r²SCAN+rVV10": {"on_each_member's_sign": {"agree": 1, "disagree": 1, "too_close_to_tell": 1}, "on_each_pair's_order": {"agree": 3, "disagree": 0}, "mean_difference": -0.132, "mean_absolute_difference_as_percent_of_the_mean_size": 113.8, "mean_absolute_difference_in_changes_between_members_as_percent_of_their_mean_size": 23.9}}}, {"quantity": "energy at the step's foot, from the terrace, in eV", "methods_and_checks": ["Plane-wave PAW in the DFT code. Sites and paths were searched on a learned potential that was corrected to each member's first method, and were converged in every semilocal one, while any hybrid's values are single points. The steps lie only four to six rows apart, and wider terraces weren't tried. That, the slab's thinness and its k-mesh can each move a small value by a large part of itself. It is negative where the step's foot binds the adatom more strongly than the terrace does. It wasn't checked against measurements."], "members": [{"member": "a B step (with a triangular microfacet) of Cu(111)", "note": "Its own record lists a doubt, and the adatom is only metastable on the surface.", "r²SCAN+rVV10": -0.998, "PBEsol": -1.139, "RPBE": -0.868}, {"member": "a close-packed step of Cu(100)", "note": "Its own record lists a doubt, and the adatom is only metastable on the surface.", "r²SCAN+rVV10": -0.606, "PBEsol": -0.651, "RPBE": -0.482}, {"member": "an A step (with a square microfacet) of Cu(111)", "note": "Its own record lists a doubt, and the adatom is only metastable on the surface.", "r²SCAN+rVV10": -0.979, "PBEsol": -1.188, "RPBE": -0.898}], "agreement": {"margin": 0.02, "all methods": {"on_each_member's_sign": {"agree": 3, "disagree": 0}, "on_each_pair's_order": {"agree": 2, "disagree": 0, "too_close_to_tell": 1}}, "PBEsol against r²SCAN+rVV10": {"on_each_member's_sign": {"agree": 3, "disagree": 0}, "on_each_pair's_order": {"agree": 2, "disagree": 0, "too_close_to_tell": 1}, "mean_difference": -0.132, "mean_absolute_difference_as_percent_of_the_mean_size": 15.3, "mean_absolute_difference_in_changes_between_members_as_percent_of_their_mean_size": 41.8}, "RPBE against r²SCAN+rVV10": {"on_each_member's_sign": {"agree": 3, "disagree": 0}, "on_each_pair's_order": {"agree": 2, "disagree": 0, "too_close_to_tell": 1}, "mean_difference": 0.112, "mean_absolute_difference_as_percent_of_the_mean_size": 13.0, "mean_absolute_difference_in_changes_between_members_as_percent_of_their_mean_size": 12.5}}}, {"quantity": "adsorption energy at the step's foot, in eV", "methods_and_checks": ["Plane-wave PAW in the DFT code. Sites and paths were searched on a learned potential that was corrected to each member's first method, and were converged in every semilocal one, while any hybrid's values are single points. The steps lie only four to six rows apart, and wider terraces weren't tried. That, the slab's thinness and its k-mesh can each move a small value by a large part of itself. An adsorption energy is from the clean slab and the free atom, and is negative where the atom binds. Against 26 measured adsorption energies of metal atoms, nearly all on metals, r²SCAN+rVV10's median error is 26% (0.53 eV; always guessing the measured median gives 15%), and it binds too strongly in 21. That misses our mark of 10%."], "members": [{"member": "a B step (with a triangular microfacet) of Cu(111)", "note": "Its own record lists a doubt, and the adatom is only metastable on the surface.", "r²SCAN+rVV10": -4.461, "PBEsol": -5.114, "RPBE": -3.663}, {"member": "a close-packed step of Cu(100)", "note": "Its own record lists a doubt, and the adatom is only metastable on the surface.", "r²SCAN+rVV10": -4.467, "PBEsol": -5.169, "RPBE": -3.675}, {"member": "an A step (with a square microfacet) of Cu(111)", "note": "Its own record lists a doubt, and the adatom is only metastable on the surface.", "r²SCAN+rVV10": -4.482, "PBEsol": -5.19, "RPBE": -3.708}], "agreement": {"margin": 0.02, "all methods": {"on_each_member's_sign": {"agree": 3, "disagree": 0}, "on_each_pair's_order": {"agree": 1, "disagree": 0, "too_close_to_tell": 2}}, "PBEsol against r²SCAN+rVV10": {"on_each_member's_sign": {"agree": 3, "disagree": 0}, "on_each_pair's_order": {"agree": 1, "disagree": 0, "too_close_to_tell": 2}, "mean_difference": -0.688, "mean_absolute_difference_as_percent_of_the_mean_size": 15.4, "mean_absolute_difference_in_changes_between_members_as_percent_of_their_mean_size": null}, "RPBE against r²SCAN+rVV10": {"on_each_member's_sign": {"agree": 3, "disagree": 0}, "on_each_pair's_order": {"agree": 1, "disagree": 0, "too_close_to_tell": 2}, "mean_difference": 0.788, "mean_absolute_difference_as_percent_of_the_mean_size": 17.6, "mean_absolute_difference_in_changes_between_members_as_percent_of_their_mean_size": null}}}]}